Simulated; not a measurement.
{"formula": "HgCl2", "space_group": "Pnma", "property": "relaxed structure and ground state", "method": {"name": "r²SCAN+D4", "program": "dft", "in_general": "The crystal is relaxed with density functional theory in a plane-wave PAW code, using r²SCAN+D4, with spin. That is r²SCAN, a meta-GGA functional, with the D4 correction for dispersion forces. DFT starts from a learned potential's guess (PET-MAD or PET-OMat) where that lies near the starting structure, and from the starting structure too where the guess goes far. A few collinear magnetic orders are tried wherever a moment survives, and the relaxation keeps the starting symmetry unless such an order lowers it. All this is at 0 K, for perfectly ordered crystals, without zero-point energy, spin–orbit coupling or a Hubbard U. D4 adds an attraction between pairs of atoms, whose strength goes by their elements, their numbers of neighbours and their estimated charges, and a term for triples. For many elements the pairs' strength can change abruptly with the number of neighbours, which put steps of up to 40 meV per atom in the energies of their measured crystals as we scaled the cells. Such steps turned up with Be, Na, Mg, K, Ca, Cr, Mn, Fe, Co, Ni, Rb, Sr, Tc, Ru, Pd, In, Sn, Cs, Ba, Eu, Re, Os, Tl and Pb, though seldom with some of them. Smaller ones, of up to about 7 meV per atom, also turned up with some of the other elements, most often Mo and W."}, "values": {"volume_Å3_per_atom": 27.18, "density_g_per_cm3": 5.53, "formation_energy_eV_per_atom": -0.837, "band_gap_eV": 3.23, "least_direct_gap_eV": 3.23, "magnetic_order": "none"}, "structure": {"cell": {"a": 12.737, "b": 5.93, "c": 4.317}, "sites": [["Hg", "4c", 0.1263, 0.25, 0.0507], ["Cl", "4c", 0.2678, 0.25, 0.3835], ["Cl", "4c", 0.4867, 0.25, 0.7882]], "relaxed_in": "r²SCAN+D4", "starting_structure": "a measured one from the Crystallography Open Database", "before_relaxation": {"space_group": "Pnma", "cell": {"a": 12.735, "b": 5.963, "c": 4.325}, "sites": [["Hg", "4c", 0.126, 0.25, 0.05], ["Cl", "4c", 0.255, 0.25, 0.406], ["Cl", "4c", 0.496, 0.25, 0.806]]}}, "measured": ["Measured at an unlisted temperature: a = 12.735 Å, b = 5.963 Å and c = 4.325 Å (Wyckoff, Crystal Structures, volume 1, 1963; COD 9009212). The relaxed volume is 0.7% smaller. In the measured cell, the relaxed fractional coordinates put every atom within 0.19 Å of its measured place."], "notes_on_the_results": {"notes": ["Relaxed HgCl₂: space group Pnma, 12 atoms in the primitive cell, 27.18 Å³ per atom, 5.53 g/cm³", "Neighbours: Hg has 2 Cl at 2.30 Å (179° apart) [4 more Cl at 3.34 to 3.40 Å]. Cl1 has 1 Hg at 2.30 Å. Cl2 has 1 Hg at 2.30 Å.", "The strongest bonds, judged by their lengths, form separate HgCl₂ groups, and the shortest contact between those is Cl–Cl at 3.29 Å.", "DFT ends in this structure both from the starting structure and from a learned potential's guess.", "Formation energy: −0.837 eV per atom, from solid Hg (space group R-3m) and Cl₂ molecules.", "Magnetism: no moments survive from a start with parallel spins.", "Band gap (r²SCAN+D4): 3.23 eV, direct, at Γ."]}, "run_times": {"this_calculation": ["r²SCAN+D4 single point, 2 runs (12 atoms, spin-polarised): 38 s (36 k-points) and 43 s (24 k-points) on 4 vCPUs (Intel Xeon).", "r²SCAN+D4 relaxation, 3 runs (12 atoms, 24 k-points): from 50 s (8 steps) to 2.5 min (14 steps) on 4 vCPUs, summing to 4.5 min.", "r²SCAN+D4 relaxation (12 atoms, 120 k-points, 2 steps): 7 s on 16 vCPUs (AMD EPYC).", "r²SCAN+D4 single point with band energies (12 atoms, 36 k-points, bands at 72 k-points): 4 s on 16 vCPUs (AMD EPYC).", "r²SCAN+D4 single point with band energies (12 atoms, 36 k-points, bands at 4 k-points): 5 s on 4 vCPUs (AMD EPYC).", "Together these used 27 vCPU-minutes."]}}